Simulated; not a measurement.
{"material": "amorphous SiO₂/largely crystalline HfO₂ with an oxide layer of 75% V and 25% Ge", "family": "dipole layers between amorphous silica and largely crystalline hafnia", "design": {"dopant": "Ge", "codopant": "V", "share": 75}, "added_cations_1e14_per_cm2": {"Ge": 1.81, "V": 5.44}, "method": "Learned potentials made this structure. NEP89 quenched the two films, and PET-MAD relaxed them, and then, with every mass set to 25 u, melted the middle of the stack at 5000 K, held it at 3200 K for 4.5 ps, cooled it to 1400 K in 9 ps and then to 100 K, and relaxed it. r²SCAN at 500 eV (PAW, Γ point, dipole correction) then relaxed it for up to 12 steps, towards 0.12 eV/Å. Atoms tagged 0 stayed where the potentials put them, and those tagged 2 moved as one body. The undoped stacks' and crystalline oxides' values were calculated beforehand in the DFT code, with the same PAW files. A threshold shift is the vacuum step of a blank, which is the same stack with a layer of HfO₂, less this stack's.", "check_against_measurements": "This method missed its check: for six elements, differences between mean shifts were 0.32 V off, where 0.25 was allowed and predicting no change gives 0.44. That supports a large change's direction, and not its size. The other quantities are unchecked. No measured shift was compared for Ge. No measured shift was compared for V.", "limits": "There is no silicon channel, gate metal or fixed charge, and the layer was put at the interface by hand. The potentials have no explicit long-range electrostatics. PET-MAD's energies favour large dipoles more than r²SCAN's do, so it probably exaggerates differences between layers. The slab's free faces can set its gap. The melt's height is fixed by an assumed volume for each oxide, which the added thickness mostly repeats.", "note": "This is one small glass. Its step scatters from glass to glass by 0.6 to 1.2 V, depending on the layer, so only the mean of many is a prediction. A state's shares are as the DFT code divides it among the atoms, and another division would give other shares.", "zero_of_the_shifts": "The blank only adds HfO₂ to HfO₂, which should shift nothing, yet its vacuum step lies 0.26 ± 0.05 V from that of the stack with no layer, for an unknown cause. So the zero of these shifts is unsure by about that much, and those from the blank were mostly more negative than the measured ones.", "threshold_shift_of_all_cells_V": {"mean": -0.283, "standard_error": 0.065, "cells": 126, "mean_from_the_stack_with_no_layer": -0.012}, "r2SCAN": {"vacuum_step_hafnia_less_silica_eV": -0.984, "slab_gap_eV": 2.241, "highest_filled_state_shares": {"O": 0.95, "Si": 0.01, "Hf": 0.03, "V": 0.01, "Ge": 0.0}, "lowest_empty_state_shares": {"O": 0.28, "Si": 0.01, "Hf": 0.01, "V": 0.67, "Ge": 0.03}, "threshold_shift_V": -0.639, "largest_force_left_eV_per_angstrom": 0.038, "dopants": {"Ge": {"effective_coordination_number": 3.96, "oxygen_bond_angstrom": 1.748, "share_of_its_oxygens_on_Si": 0.38, "share_of_its_oxygens_on_Hf": 0.12}, "V": {"effective_coordination_number": 3.89, "oxygen_bond_angstrom": 1.719, "share_of_its_oxygens_on_Si": 0.2, "share_of_its_oxygens_on_Hf": 0.56}}, "Si_O_Si_bridges": 42, "oxygens_on_one_Si": 12, "O_O_bonds": 0}, "structure_from_the_learned_potentials": {"cell_angstrom": [10.5, 10.5, 30.0], "elements": "O Si O Si O O O Si Si Si Si O O O O O O O Si O O O O O O O O Si Si O O O Si Si Si Si O O O O O Si O Si Si O O Si O O O Si Si Si O O Si O O O O O O O O O O Si Si O O Si O O O O Hf O Hf O Hf O O O O O O O Hf O O O O Hf O Hf Hf Hf Hf Hf O O O O O O O O Hf Hf O O O O O O O O Hf Hf O O Hf O Hf O O Hf O Hf O Hf O O Hf O Hf O Hf Hf O Hf O O V V O O O O O V O V O Ge O O V O V O O Ge O O O O O O O", "tags": "111000110111011110001100110111010010110011110001111000000001000001000001122112111111121221121221221122221211112111222112122222222112112122121122111111111111111111111111111", "positions_angstrom": [[8.394, 6.181, 12.196], [3.759, 1.602, 12.35], [6.695, 2.484, 10.148], [8.991, 2.382, 6.548], [5.299, 9.043, 7.447], [9.316, 6.219, 5.462], [3.8, 0.043, 12.85], [9.389, 1.592, 11.268], [4.609, 7.704, 8.03], [2.37, 2.887, 14.872], [6.716, 2.582, 11.773], [1.808, 10.122, 10.243], [9.418, 9.768, 7.809], [10.364, 0.431, 11.838], [7.176, 5.335, 9.983], [3.429, 6.657, 12.137], [4.118, 5.188, 9.968], [3.86, 3.095, 8.335], [1.38, 1.75, 6.907], [6.755, 5.609, 5.454], [2.534, 7.447, 14.544], [4.502, 7.677, 9.67], [10.026, 8.776, 5.461], [5.055, 3.831, 6.196], [6.72, 4.118, 12.265], [8.79, 0.908, 9.935], [8.08, 2.36, 7.902], [4.434, 6.535, 10.833], [0.331, 4.392, 10.441], [1.06, 8.711, 12.359], [10.437, 7.407, 7.66], [10.158, 2.948, 10.818], [5.292, 5.45, 6.128], [2.692, 6.386, 6.479], [2.64, 0.843, 9.609], [8.342, 5.941, 9.088], [5.805, 6.52, 11.71], [9.778, 5.376, 9.678], [0.071, 2.704, 6.82], [8.96, 0.892, 5.843], [1.755, 4.18, 9.719], [0.563, 9.65, 11.116], [0.57, 5.122, 11.876], [6.928, 10.428, 15.894], [9.948, 10.167, 6.311], [8.339, 5.241, 7.647], [8.464, 3.611, 5.629], [7.532, 1.52, 9.145], [8.13, 1.915, 12.253], [6.443, 0.108, 14.347], [5.356, 1.956, 12.354], [4.161, 2.634, 6.813], [5.199, 0.071, 7.962], [8.218, 5.172, 6.028], [0.951, 0.298, 6.309], [2.693, 2.35, 6.141], [10.4, 7.28, 6.029], [2.547, 5.174, 7.572], [3.906, 0.121, 8.94], [10.188, 8.713, 10.128], [8.208, 7.57, 8.928], [5.4, 6.366, 7.495], [3.919, 6.022, 5.445], [6.625, 0.3, 8.67], [1.715, 1.569, 8.47], [2.938, 2.499, 13.379], [4.995, 1.237, 6.836], [9.597, 8.398, 8.659], [3.162, 4.442, 8.9], [3.12, 7.67, 7.373], [1.366, 6.71, 5.627], [7.056, 5.526, 11.583], [7.508, 1.413, 16.31], [1.732, 9.862, 24.551], [1.733, 6.364, 24.555], [4.617, 4.945, 18.093], [4.316, 4.549, 20.297], [1.731, 2.861, 24.552], [1.563, 0.575, 17.161], [8.14, 6.287, 20.322], [6.472, 1.141, 20.329], [5.148, 6.348, 20.788], [10.003, 4.788, 19.168], [9.714, 6.378, 16.58], [5.424, 2.941, 20.91], [4.138, 4.614, 22.542], [10.431, 10.013, 17.669], [9.387, 4.62, 22.541], [2.883, 8.113, 24.127], [5.692, 9.821, 20.975], [8.049, 2.295, 20.747], [9.391, 8.112, 22.542], [1.491, 4.23, 14.681], [2.88, 1.112, 24.124], [6.658, 1.114, 22.738], [4.435, 2.693, 17.564], [0.297, 9.862, 23.022], [5.548, 6.364, 23.026], [4.51, 8.288, 20.31], [8.98, 8.287, 20.46], [9.384, 1.118, 22.539], [1.412, 4.614, 22.737], [9.424, 9.866, 24.49], [9.422, 2.866, 24.492], [10.448, 6.692, 14.004], [9.425, 6.364, 24.497], [1.05, 7.215, 18.234], [6.161, 1.88, 18.476], [1.232, 3.486, 19.154], [8.435, 5.838, 18.169], [6.662, 4.615, 22.736], [8.702, 3.953, 16.806], [0.026, 2.936, 20.867], [3.965, 10.077, 19.284], [4.134, 1.113, 22.541], [6.984, 6.363, 24.555], [4.174, 9.865, 24.499], [8.778, 7.886, 18.492], [10.42, 4.629, 15.835], [8.129, 1.114, 24.123], [4.718, 7.955, 18.299], [4.174, 6.361, 24.495], [8.134, 8.113, 24.126], [1.417, 8.113, 22.736], [2.88, 4.611, 24.126], [6.981, 2.866, 24.553], [6.664, 8.112, 22.738], [5.544, 2.865, 23.025], [6.983, 9.862, 24.552], [9.762, 1.012, 20.214], [10.477, 9.73, 20.862], [5.545, 9.862, 23.026], [7.434, 4.166, 18.92], [8.092, 10.224, 20.104], [0.295, 2.864, 23.022], [3.61, 3.231, 15.853], [8.132, 4.614, 24.125], [1.409, 1.113, 22.735], [8.692, 4.234, 20.58], [0.297, 6.365, 23.026], [3.29, 3.078, 19.202], [9.678, 8.511, 16.765], [4.139, 8.119, 22.544], [4.171, 2.863, 24.494], [1.035, 8.018, 13.942], [7.784, 2.662, 17.54], [0.999, 1.463, 18.978], [9.298, 4.268, 14.164], [2.572, 7.964, 20.297], [6.191, 9.651, 11.794], [0.989, 3.72, 17.267], [1.489, 6.802, 19.731], [6.086, 3.703, 16.442], [5.414, 9.813, 13.163], [3.527, 1.015, 17.346], [4.038, 6.886, 13.806], [1.5, 1.626, 15.48], [2.642, 9.276, 16.982], [4.171, 9.513, 17.708], [6.766, 6.205, 16.958], [5.449, 5.256, 16.571], [4.701, 5.79, 14.994], [0.441, 9.028, 15.109], [9.758, 5.399, 12.976], [5.107, 8.252, 13.883], [8.085, 9.307, 15.976], [5.664, 10.01, 16.81], [2.312, 5.204, 19.994], [8.943, 1.901, 18.431], [0.138, 6.881, 20.823], [3.119, 1.771, 10.858]]}, "structure_after_r2SCAN": {"cell_angstrom": [10.5, 10.5, 30.0], "elements": "O Si O Si O O O Si Si Si Si O O O O O O O Si O O O O O O O O Si Si O O O Si Si Si Si O O O O O Si O Si Si O O Si O O O Si Si Si O O Si O O O O O O O O O O Si Si O O Si O O O O Hf O Hf O Hf O O O O O O O Hf O O O O Hf O Hf Hf Hf Hf Hf O O O O O O O O Hf Hf O O O O O O O O Hf Hf O O Hf O Hf O O Hf O Hf O Hf O O Hf O Hf O Hf Hf O Hf O O V V O O O O O V O V O Ge O O V O V O O Ge O O O O O O O", "tags": "111000110111011110001100110111010010110011110001111000000001000001000001122112111111121221121221221122221211112111222112122222222112112122121122111111111111111111111111111", "positions_angstrom": [[8.401, 6.259, 12.152], [3.705, 1.771, 12.343], [6.697, 2.502, 10.14], [8.991, 2.382, 6.548], [5.299, 9.043, 7.447], [9.316, 6.219, 5.462], [3.728, 0.236, 12.907], [9.375, 1.61, 11.277], [4.609, 7.704, 8.03], [2.307, 3.174, 14.792], [6.712, 2.631, 11.765], [1.814, 10.151, 10.26], [9.418, 9.768, 7.809], [10.347, 0.443, 11.839], [7.154, 5.369, 9.974], [3.388, 6.782, 12.092], [4.093, 5.209, 9.977], [3.86, 3.095, 8.335], [1.38, 1.75, 6.907], [6.755, 5.609, 5.454], [2.508, 7.674, 14.53], [4.509, 7.695, 9.66], [10.026, 8.776, 5.461], [5.055, 3.831, 6.196], [6.782, 4.164, 12.254], [8.792, 0.928, 9.935], [8.08, 2.36, 7.902], [4.415, 6.566, 10.827], [0.332, 4.396, 10.432], [1.03, 8.701, 12.314], [10.437, 7.407, 7.66], [10.149, 2.966, 10.838], [5.292, 5.45, 6.128], [2.692, 6.386, 6.479], [2.648, 0.863, 9.611], [8.342, 5.941, 9.088], [5.777, 6.534, 11.719], [9.77, 5.369, 9.67], [0.071, 2.704, 6.82], [8.96, 0.892, 5.843], [1.746, 4.173, 9.7], [0.551, 9.68, 11.1], [0.582, 5.166, 11.842], [6.822, 10.726, 15.837], [9.948, 10.167, 6.311], [8.339, 5.241, 7.647], [8.464, 3.611, 5.629], [7.527, 1.524, 9.147], [8.105, 1.923, 12.247], [6.423, 0.32, 14.251], [5.308, 2.095, 12.33], [4.161, 2.634, 6.813], [5.199, 0.071, 7.962], [8.218, 5.172, 6.028], [0.951, 0.298, 6.309], [2.693, 2.35, 6.141], [10.4, 7.28, 6.029], [2.547, 5.174, 7.572], [3.906, 0.121, 8.94], [10.19, 8.733, 10.115], [8.208, 7.57, 8.928], [5.4, 6.366, 7.495], [3.919, 6.022, 5.445], [6.625, 0.3, 8.67], [1.715, 1.569, 8.47], [2.887, 2.745, 13.303], [4.995, 1.237, 6.836], [9.597, 8.398, 8.659], [3.162, 4.442, 8.9], [3.12, 7.67, 7.373], [1.366, 6.71, 5.627], [7.057, 5.579, 11.573], [7.36, 1.728, 16.239], [1.551, 10.23, 24.483], [1.552, 6.732, 24.487], [4.488, 5.288, 18.019], [4.15, 4.926, 20.25], [1.549, 3.23, 24.484], [1.436, 0.97, 17.116], [7.971, 6.606, 20.237], [6.316, 1.506, 20.278], [4.969, 6.722, 20.724], [9.867, 5.133, 19.094], [9.599, 6.674, 16.513], [5.27, 3.321, 20.839], [3.956, 4.982, 22.474], [10.36, 10.342, 17.545], [9.206, 4.988, 22.473], [2.702, 8.481, 24.059], [5.51, 10.181, 20.901], [7.895, 2.658, 20.686], [9.209, 8.48, 22.474], [1.442, 4.527, 14.616], [2.698, 1.481, 24.056], [6.477, 1.483, 22.67], [4.316, 3.027, 17.533], [0.116, 10.23, 22.954], [5.367, 6.732, 22.958], [4.318, 8.667, 20.236], [8.793, 8.658, 20.401], [9.202, 1.487, 22.471], [1.231, 4.982, 22.669], [9.242, 10.234, 24.422], [9.24, 3.235, 24.424], [10.447, 6.724, 13.999], [9.244, 6.732, 24.429], [0.863, 7.604, 18.154], [6.013, 2.191, 18.422], [1.085, 3.836, 19.102], [8.315, 6.166, 18.091], [6.481, 4.984, 22.668], [8.6, 4.258, 16.717], [-0.129, 3.304, 20.809], [3.76, 10.407, 19.198], [3.952, 1.482, 22.474], [6.803, 6.732, 24.487], [3.993, 10.233, 24.431], [8.645, 8.214, 18.439], [10.339, 4.924, 15.761], [7.948, 1.483, 24.055], [4.566, 8.304, 18.238], [3.993, 6.73, 24.427], [7.952, 8.481, 24.058], [1.236, 8.482, 22.668], [2.698, 4.98, 24.058], [6.8, 3.234, 24.485], [6.483, 8.481, 22.67], [5.363, 3.233, 22.957], [6.802, 10.231, 24.484], [9.606, 1.379, 20.169], [10.301, 10.081, 20.79], [5.364, 10.231, 22.958], [7.308, 4.483, 18.821], [7.929, 10.58, 20.048], [0.113, 3.232, 22.954], [3.541, 3.511, 15.778], [7.95, 4.983, 24.057], [1.227, 1.481, 22.667], [8.539, 4.591, 20.51], [0.115, 6.733, 22.958], [3.142, 3.443, 19.147], [9.586, 8.806, 16.74], [3.958, 8.488, 22.476], [3.99, 3.232, 24.426], [0.966, 8.117, 13.928], [7.65, 3.003, 17.458], [0.836, 1.818, 18.942], [9.258, 4.347, 14.115], [2.374, 8.336, 20.229], [6.08, 9.881, 11.702], [0.872, 4.006, 17.204], [1.306, 7.169, 19.656], [5.997, 4.006, 16.43], [5.363, 10.017, 13.109], [3.389, 1.368, 17.315], [3.981, 7.083, 13.744], [1.401, 1.934, 15.382], [2.508, 9.65, 16.848], [4.016, 9.852, 17.612], [6.654, 6.545, 16.863], [5.356, 5.564, 16.519], [4.644, 5.985, 14.909], [0.284, 9.166, 14.99], [9.762, 5.455, 12.923], [5.067, 8.434, 13.777], [7.977, 9.618, 15.993], [5.492, 10.338, 16.672], [2.155, 5.589, 19.904], [8.783, 2.22, 18.372], [-0.04, 7.23, 20.746], [3.102, 1.839, 10.828]]}, "run_times": ["melt and quench of 2 cells with the learned potential PET-MAD, 64 runs (171 atoms): 2,425 to 5,981 s each on 4 vCPUs (AMD EPYC, Intel Xeon).", "r²SCAN relaxation, 128 runs (171 atoms): 120 to 1,253 s each on 16 vCPUs (AMD EPYC, Intel Xeon).", "HSE06 single point, 4 runs (171 atoms): 640 to 1,909 s each on 16 vCPUs (AMD EPYC, Intel Xeon)."]}